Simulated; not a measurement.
{"formula": "C12H14FeN4O6", "space_group": "P-1", "property": "magnetic ground state among collinear orders", "method": {"name": "r²SCAN+rVV10", "program": "dft", "known_error": "On insulators without a U in our tests, it told rightly whether a magnet has a net moment or is an antiferromagnet in 124 of 135, missed measured ordered moments by 0.4 μB on average, and gave an order to 9 of 22 that really have none. Its competing phases and elements may have used any of our builds. Put on one zero, their energies agreed within 0.13 meV per atom in nine of ten, but about one magnetic run in fifty ended in another state."}, "notes": ["The moments are spins alone, and a site's is that within a sphere whose radius is about 0.4 of its atom's shortest bond.", "A label such as O1 counts that element's sites, in the structure's order.", "Without a U, the gap in r²SCAN+rVV10 of a compound with moments on an open d shell can be several times too narrow."], "caution": "Some of these results are doubtful; see the notes after them.", "structure": {"cell": {"a": 5.021, "b": 6.241, "c": 12.153, "alpha": 104.09, "beta": 90.56, "gamma": 111.97}, "sites": [["Fe", "1a", 0, 0, 0], ["C", "2i", 0.0054, 0.1097, 0.7817], ["C", "2i", 0.0448, 0.1092, 0.6689], ["C", "2i", 0.1496, 0.7533, 0.1469], ["C", "2i", 0.2233, 0.8424, 0.7682], ["C", "2i", 0.2596, 0.8418, 0.6544], ["C", "2i", 0.3942, 0.6873, 0.5838], ["O", "2i", 0.172, 0.7748, 0.0448], ["O", "2i", 0.2498, 0.634, 0.1896], ["O", "2i", 0.3947, 0.2955, 0.0685], ["N", "2i", 0.0979, 0.9758, 0.8317], ["N", "2i", 0.1709, 0.9768, 0.6049], ["H", "2i", 0.0343, 0.7854, 0.3713], ["H", "2i", 0.2272, 0.5273, 0.5274], ["H", "2i", 0.3006, 0.737, 0.8088], ["H", "2i", 0.3734, 0.4461, 0.1086], ["H", "2i", 0.4627, 0.2163, 0.4706], ["H", "2i", 0.4369, 0.6799, 0.9741], ["H", "2i", 0.487, 0.373, 0.3632]], "relaxed_in": "r²SCAN+rVV10", "starting_structure": "a measured one from the Crystallography Open Database"}, "values": {"magnetic_order": "antiferromagnetic", "kind_of_order_is_decided_in_this_method": true, "net_moment_μB_per_formula_unit": 0.0, "site_moments_μB": {"Fe": [3.58, -3.58], "O1": [0.04, -0.04]}, "list_of_orders": [{"order": "the ground state's order (spins opposed in all of the Fe–Fe pairs at 5.02 Å, all at 6.24 Å and none at 12.15 Å)", "energy_meV_per_magnetic_atom": -1.1}, {"order": "spins opposed in all of the Fe–Fe pairs at 5.02 Å, all at 6.24 Å and all at 12.15 Å", "energy_meV_per_magnetic_atom": -1.0}, {"order": "spins opposed in all of the Fe–Fe pairs at 5.02 Å, none at 6.24 Å and none at 12.15 Å", "energy_meV_per_magnetic_atom": -0.9}, {"order": "spins opposed in all of the Fe–Fe pairs at 5.02 Å, none at 6.24 Å and all at 12.15 Å", "energy_meV_per_magnetic_atom": -0.9}, {"order": "parallel spins", "energy_meV_per_magnetic_atom": 0}]}, "ground_state": {"method": "r²SCAN+rVV10", "program": "dft", "energy_above_hull_meV_per_atom": 184}, "notes_on_the_results": {"notes": ["By their coarse meshes of k-points, the list's energies can be several meV off.", "Its volume ends 8% smaller than in the measured structure from which it began. The calculation leaves out thermal and zero-point expansion.", "Spins are opposed in all of the Fe–Fe pairs at 5.02 Å and in all at 6.24 Å. The spins form alternating (1 −1 0) layers, 4.5 Å apart.", "This is the lowest state found from nine collinear starts. The list's distances and energies, per Fe, are from rougher runs with fewer k-points, on the structure relaxed from parallel spins. With the full k-points, and relaxed only where that promised a gain, this state lies 1.1 meV per Fe below parallel spins. Relaxing this order promised next to no gain, so its structure is the one to which the parallel start relaxed. The list leaves out further states, from 0.0 up.", "Other spin states of Fe were relaxed from the one that is given, of a net 4 μB per Fe, with any net moment held. They kept its symmetry, so another distortion could lower them. The state without spin polarisation lies 111 meV per Fe higher. The state of 2 μB lies 355 meV per Fe higher."]}}